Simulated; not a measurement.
{"formula": "Cs4Rb2BiAs", "space_group": "P-6m2", "property": "refractive index and optical absorption", "method": {"name": "r²SCAN+rVV10 by independent particles, moved to HSE06's gap, without excitons, local fields, phonons or spin–orbit coupling", "program": "dft", "known_error": "In our test on PbTe, whose gap spin–orbit coupling nearly closes, this method falsely made it a solar cell of 28% efficiency."}, "notes": ["If p, d or f levels of Bi form a band edge, spin–orbit coupling mixes them, which can brighten a weak or forbidden transition, though not one that parity forbids, and can shrink the spread between polarisations.", "The remaining notes are on the crystal's structure and ground state.", "Without spin–orbit coupling, the gap in r²SCAN+rVV10 of a compound of Pb, Bi or Po can be far wider than the real one, as it is in PbTe and Bi₂Te₃.", "With spin–orbit coupling a gap in r²SCAN+rVV10 is usually too narrow, so it needn't be nearer the real one than the gap without."], "caution": "Some of these results are doubtful; see the notes after them.", "values": {"refractive_index_at_long_wavelengths": 2.72, "electronic_permittivity": 7.4, "refractive_index_at_589_nm": 1.93, "refractive_index_at_589_nm_by_polarisation": {"across c": 1.7, "along c": 2.34}, "birefringence_at_long_wavelengths": 0.105, "birefringence_at_589_nm": 0.646, "abbe_number": null, "onset_of_direct_absorption_at_1_per_μm_eV": 0.75, "onset_above_band_gap_eV": 0.36, "onset_of_direct_absorption_at_10_per_μm_eV": 1.48, "direct_absorption_at_589_nm_per_μm": 30, "efficiency_of_an_ideal_solar_cell_0.5_μm_thick_by_direct_absorption_percent": 7.5}, "structure": {"cell": {"a": 6.274, "c": 11.605}, "sites": [["Cs", "2g", 0, 0, 0.3391], ["Cs", "2h", "1/3", "2/3", 0.1742], ["Rb", "1e", "2/3", "1/3", 0], ["Rb", "1f", "2/3", "1/3", 0.5], ["Bi", "1a", 0, 0, 0], ["As", "1d", "1/3", "2/3", 0.5]], "relaxed_in": "r²SCAN+rVV10", "starting_structure": "a calculated one from the Open Quantum Materials Database"}, "ground_state": {"method": "r²SCAN+rVV10", "program": "dft", "energy_above_hull_meV_per_atom": 20, "magnetic_order": "none"}, "notes_on_the_results": {"notes": ["Spin–orbit coupling takes much of HSE06's least direct gap, so this spectrum, which lacks it, may be far from the real one.", "Every transition is moved up by 0.24 eV, which makes the least direct gap 0.64 eV, as in HSE06. The band gap in HSE06 is 0.39 eV, and without phonons nothing is absorbed between the two.", "The transition across r²SCAN+rVV10's least direct gap, at Γ, is weak: its Kane energy 2|p|²/m is 0.81 eV, as a mean over polarisations (0.00 across c and 2.4 along c). That is summed over the 3 transitions within about 0.03 eV of the lowest. The first transition at that point whose mean Kane energy is 1 eV or more lies 0.35 eV higher.", "Some polarisation reaches 1 per μm at 0.66 eV, and at 1.00 eV all of them do, a spread of 0.34 eV. By axis, it is first reached at 1.00 eV across c and 0.66 eV along c.", "Up to 8 eV, the mean ε₂, smoothed by 0.1 eV, has peaks of 8.1 at 1.8 eV, 7.4 at 2.9 eV and 8.6 at 3.5 eV.", "Light of 589 nm lies above the direct gap, so the index there is the real part of a complex one, which we haven't tested and which can change fast with the wavelength. The mean index doesn't rise from 656 nm to 486, where it is 2.18 and 2.04, so it has no Abbe number.", "Sunlight (AM1.5G) offers 67.1 mA/cm² above the band gap of 0.39 eV, of which a film 500 nm thick on a mirror, with no reflection at its front, absorbs 56.6 by direct transitions. With only the radiative loss of a perfect absorber with that gap, a film's efficiency would be 7.5%.", "Spin–orbit coupling, which is left out, narrows the least direct gap by 0.35 eV, and may move the onsets by as much. A solar cell's efficiency could be far from this one.", "Spin–orbit coupling may invert these bands, which would make this spectrum's edge false.", "The onsets share the error of HSE06's gap. In our tests on 27 semiconductors to which it gave under 1 eV, HSE06 missed the measured gap by 0.2 eV on average.", "The remaining notes are on the crystal's structure and ground state.", "Spin–orbit coupling takes the ground state's density of states at the Fermi level from 0.00 to 0.15 per eV per atom."]}, "run_times": {"this_property": ["HSE06 single point with band energies, 2 runs (8 atoms, 75 k-points): 49 s (bands at 5 k-points) and 50 s (bands at 3 k-points) on 16 vCPUs (Intel Xeon).", "r²SCAN+rVV10 single point with independent-particle optics (8 atoms, 108 k-points, 107 bands, k·p interpolation between the k-points): 40 s on 4 vCPUs (Intel Xeon).", "r²SCAN+rVV10 single point with independent-particle optics (8 atoms, 108 k-points, 1 k-point for the optics, 13 empty bands): 23 s on 4 vCPUs (Intel Xeon).", "Together these used 31 vCPU-minutes."]}}